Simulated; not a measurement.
{"formula": "KVO3", "space_group": "Pbcm", "property": "the electronic and static permittivities, Born charges and optical vibrations at Γ", "method": {"name": "the dielectric response, starting from the crystal as relaxed in RPBE", "program": "our DFT code", "run_in": "RPBE", "as_run": ["Our DFT code calculated the response to a field and the vibrations at Γ by perturbation theory in RPBE, for the relaxed crystal."], "by_quantity": ["birefringence: RPBE, of the electrons alone, at long wavelengths; in size", "refractive index: RPBE, of the electrons alone, at long wavelengths"], "in_general": "Perturbation theory gives the electronic permittivity and, except in most magnets, the Born charges. Where it can't take the ground state's functional, another stands in. Harmonic vibrations give the ions' part. Against measurements, r²SCAN's electronic permittivity was typically 5% off (HSE06's 2%), at worst 31% high or 66% low, and the top frequency 3%. Across 120 crystals, r²SCAN's static permittivity was typically 4% off below 20, and 21% above. Our DFT code gives the electrons' response and force constants. A repeat uses VASP. Our own scripts take slopes where runs give only forces or Berry phases, impose symmetry and sum rules, find the modes, and apply Gonze and Lee's formulas."}, "notes": ["Our DFT code calculated the response to a field and the vibrations at Γ by perturbation theory in RPBE, for the relaxed crystal."], "caution": "Some of these results are doubtful; see the notes after them.", "values": {"electronic_permittivity": 2.92, "static_permittivity": null, "refractive_index": 1.708, "birefringence": 0.16, "lowest_optical_vibration_at_Γ_in_cm⁻¹": -14, "highest_vibration_at_Γ_without_the_longitudinal_shift_in_cm⁻¹": 952, "highest_vibration_at_Γ_with_the_longitudinal_shift_in_cm⁻¹": 973}, "structure": {"cell": {"a": 5.564, "b": 11.495, "c": 5.824}, "sites": [["K", "4d", 0.0511, 0.1043, 0.25], ["V", "4d", 0.4981, 0.8345, 0.25], ["O", "4c", 0.4048, 0.25, 0], ["O", "4d", 0.2019, 0.8549, 0.25], ["O", "4d", 0.3583, 0.4601, 0.25]], "relaxed_in": "RPBE", "starting_structure": "a measured one from the Crystallography Open Database"}, "notes_on_the_results": {"notes": ["Electronic permittivity ε∞, with the ions held: 2.67 along a, 2.86 along b and 3.22 along c, with a mean of 2.92. Well below the gap and above the vibrations, the mean gives a refractive index of 1.708, and the birefringence is 0.160.", "Born charges in e, as means over directions: K +1.28 (principal values +1.11, +1.26 and +1.47), V +3.50 (principal values +2.71, +3.21 and +4.57), O1 −2.13 (principal values −4.94, −0.76 and −0.70), O2 −1.27 (principal values −2.32, −0.82 and −0.65), O3 −1.37 (principal values −2.63, −0.86 and −0.63).", "The static permittivity is too unsure to count as a result. A polar vibration, at 14i cm⁻¹, is too near zero to tell whether the crystal would distort, since for such a vibration a real frequency under 26 cm⁻¹ can't be told from an imaginary one. From the electrons and the real vibrations alone, the static permittivity would be 10.3 along a, 8.91 along b and 6.04 along c, with a mean of 8.41.", "Optical vibrations at Γ, without the longitudinal shift, run from 14i to 952 cm⁻¹, and number 57. The lowest one's kinetic energy is 57% K and 36% O, and the highest one's 76% O and 24% V. With the field that a long polar wave brings, the highest frequency in any direction is 973 cm⁻¹, and that vibration's kinetic energy is 68% O and 31% V.", "By site, the lowest vibration's kinetic energy is 57% K and 23% O3."], "on_the_method": {"caveats": ["The static permittivity is too unsure to count as a result. A polar vibration, at 14i cm⁻¹, is too near zero to tell whether the crystal would distort, since for such a vibration a real frequency under 26 cm⁻¹ can't be told from an imaginary one."]}}, "run_times": {"this_calculation": ["Our DFT code, RPBE DFPT Γ-point phonons, permittivity and Born charges with their ground state (20 atoms, 24 k-points, 24-point k-mesh for the density and further k-points of its own for the field's response): 24 s on 16 vCPUs (AMD EPYC)."]}}